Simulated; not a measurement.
{"formula": "RbHC4O4Cl6", "space_group": "C2/c", "property": "refractive index and optical absorption", "method": {"name": "r²SCAN+rVV10 by independent particles, moved to HSE06's gap, without excitons, local fields, phonons or spin–orbit coupling", "program": "dft", "known_error": "In our tests on 54 crystals with direct gaps over 1.2 eV, it missed the refractive index measured below the gap by 3% on average, while Abbe numbers were about a quarter too high, and absorption near the edge was often only half the measured."}, "notes": ["Local fields would lower the index and the absorption most for light polarised perpendicular to its layers. In our tests on four layered semiconductors, that index less the one within the layers was 0.2 to 0.6 too high, so a large birefringence may be half the real one, and a small one many times too small or of the wrong sign.", "Coordinates of k are in the reciprocal axes of the conventional cell.", "The remaining notes are on the crystal's structure and ground state.", "The gap in r²SCAN+rVV10 is typically 20 to 30% too narrow, by our tests."], "values": {"refractive_index_at_long_wavelengths": 1.67, "electronic_permittivity": 2.78, "refractive_index_at_589_nm": 1.69, "refractive_index_at_589_nm_by_polarisation": {"at 53° from a": 1.63, "at 35° from c": 1.67, "along b": 1.76}, "birefringence_at_long_wavelengths": 0.12, "birefringence_at_589_nm": 0.129, "abbe_number": 51, "onset_of_direct_absorption_at_1_per_μm_eV": 6.04, "onset_above_band_gap_eV": 0.14, "onset_of_direct_absorption_at_10_per_μm_eV": 6.62, "direct_absorption_at_589_nm_per_μm": 0, "efficiency_of_an_ideal_solar_cell_0.5_μm_thick_by_direct_absorption_percent": 0.0}, "structure": {"cell": {"a": 20.363, "b": 6.638, "c": 8.985, "beta": 108.34}, "sites": [["Rb", "4e", 0, 0.3528, 0.25], ["H", "4a", 0, 0, 0], ["C", "8f", 0.0746, 0.1732, 0.6619], ["C", "8f", 0.1394, 0.1731, 0.8131], ["O", "8f", 0.0452, 0.0026, 0.6251], ["O", "8f", 0.0577, 0.3342, 0.5942], ["Cl", "8f", 0.1188, 0.3272, 0.9552], ["Cl", "8f", 0.162, 0.0721, 0.3922], ["Cl", "8f", 0.21, 0.2809, 0.7667]], "relaxed_in": "r²SCAN+rVV10", "starting_structure": "a calculated one from the Materials Cloud three-dimensional crystals database, as copied in the data set Massive Atomic Diversity"}, "ground_state": {"method": "r²SCAN+rVV10", "program": "dft", "energy_above_hull_meV_per_atom": 138, "magnetic_order": "none"}, "notes_on_the_results": {"notes": ["Every transition is moved up by 1.27 eV, which makes the least direct gap 5.95 eV, as in HSE06. The band gap in HSE06 is 5.90 eV, and without phonons nothing is absorbed between the two.", "The transition across r²SCAN+rVV10's least direct gap, at a point near k = (0.64, 0.03, −0.07), is weak: its Kane energy 2|p|²/m is 0.08 eV, as a mean over polarisations. The first transition at that point whose mean Kane energy is 1 eV or more lies 1.11 eV higher.", "Some polarisation reaches 1 per μm at 5.96 eV, and at 6.19 eV all of them do, a spread of 0.24 eV. The first polarisation lies at 20° from c and the last at 46° from a, 83° apart.", "Up to 13 eV, the mean ε₂, smoothed by 0.1 eV, has peaks of 2.4 at 7.7 eV, 2.4 at 9.7 eV, 2.7 at 10.7 eV and 4.7 at 12.1 eV.", "The onsets share the error of HSE06's gap. In our tests on crystals other than halides to which it gave 4 to 6 eV, HSE06 missed 14 measured band gaps by 0.4 eV on average, nearly always too narrow, and 28 edges of absorption by as much, either way."]}, "run_times": {"this_property": ["HSE06 single point with band energies (32 atoms, 9 k-points, bands at 6 k-points): 32 s on 16 vCPUs (AMD EPYC).", "r²SCAN+rVV10 single point with independent-particle optics, 2 runs (32 atoms, 36 k-points): 30 s (1 k-point for the optics, 68 empty bands) and 6.5 min (114 empty bands, k·p interpolation between the k-points) on 16 vCPUs (AMD EPYC).", "Together these used 2.0 vCPU-hours."]}}